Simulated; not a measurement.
{"formula": "Cd7ZnTe8", "space_group": "F-43m", "property": "orbital make-up of the electronic states", "method": {"name": "r²SCAN+rVV10, with Löwdin's projections of the states", "program": "our DFT code", "known_error": "In our tests on 61 crystals, our DFT code and VASP agreed within 0.05 eV on a centre and 1 point on a share nine times in ten, but another choice of orbitals often changes a share by 10 to 60% of itself, and typically moves a centre by 0.1 eV, or by 0.3 for an early metal's d and 0.7 for a metal's p."}, "notes": ["Our DFT code projects the states on free atoms' orbitals, made orthogonal by Löwdin's method, and our own script averages over energy, so counts and shares are approximate.", "A shell's centre is the mean energy of the middle 80% of its filled states, over all its element's atoms, and its marks are the means around their 10% and 90% points. Its count includes its share of the bonds, so a formally empty shell has one too.", "In our tests against measurement (in arXiv:1505.05245 and arXiv:2007.11150), r²SCAN put the d states of Zn and Cd 1.6 to 3.2 eV too high.", "Energies are from the valence-band top, and states are counted down to −17 eV. A shell may have gaps between its marks, so its centre is a mean and needn't be a level. Weight in a distant band can pull a mark far out, and the centre too.", "The shares of the highest filled and the lowest empty state are means over any states that are degenerate with them. Those within 0.3 eV can differ, since a flatter band nearby can outweigh that state.", "These states are calculated without spin–orbit coupling, which would split Te 5p.", "The remaining notes are on the crystal's structure and ground state.", "Without spin–orbit coupling, a narrow gap in r²SCAN+rVV10 of a compound of Sb, Te, Hg or Tl can be too wide as well as too narrow.", "With spin–orbit coupling a gap in r²SCAN+rVV10 is usually too narrow, so it needn't be nearer the real one than the gap without."], "caution": "Some of these results are doubtful; see the notes after them.", "structure": {"cell": {"a": 12.924}, "sites": [["Cd", "4a", 0, 0, 0], ["Cd", "24g", 0.0015, 0.25, 0.25], ["Zn", "4b", 0.5, 0.5, 0.5], ["Te", "16e", 0.3804, 0.3804, 0.3804], ["Te", "16e", 0.8749, 0.8749, 0.8749]], "relaxed_in": "r²SCAN+rVV10", "starting_structure": "an ordered model of a disordered alloy, made by putting other elements into a structure from the Materials Project or the Crystallography Open Database and relaxing it with the learned potential PET-OMat"}, "values": {"filled_shells": {"Cd 4d": {"electrons_per_atom": 10.0, "centre_eV": -8.33, "lower_mark_eV": -8.5, "upper_mark_eV": -8.0}, "Zn 3d": {"electrons_per_atom": 10.0, "centre_eV": -6.8, "lower_mark_eV": -6.8, "upper_mark_eV": -6.8}, "Te 5s": {"electrons_per_atom": 1.9, "centre_eV": -10.83, "lower_mark_eV": -11.3, "upper_mark_eV": -7.4}, "Te 5p": {"electrons_per_atom": 5.1, "centre_eV": -2.05, "lower_mark_eV": -4.4, "upper_mark_eV": -0.7}}, "shares_within_0.3_eV_of_the_valence_band_top_percent": {"Te 5p": 93, "Cd 4d": 4, "the rest": 3}, "shares_within_0.3_eV_of_the_conduction_band_bottom_percent": {"Te 5s": 24, "Te 5p": 10, "the rest": 65}, "shares_of_the_highest_filled_state_percent": {"Te 5p": 94, "Cd 4d": 4, "the rest": 2}, "shares_of_the_lowest_empty_state_percent": {"Te 5s": 29, "the rest": 71}}, "ground_state": {"method": "r²SCAN+rVV10", "program": "our DFT code", "energy_above_hull_meV_per_atom": 7, "magnetic_order": "none"}, "notes_on_the_results": {"notes": ["At the conduction-band bottom the band is so light that few k-points lie near it, so the shares within 0.3 eV of it may be off by 10 points.", "The rest of the states lies in shells that aren't named, such as most elements' outer s, or in no orbital, as between the atoms. At the conduction-band bottom it is so large that the named shells are a poor description. Most metals' empty p shells aren't projected on, so their neighbours' counts and shares take in part of that weight.", "The remaining notes are on the crystal's structure and ground state.", "The ground state's band edges weren't searched for again with spin–orbit coupling, so its gap with that may be too wide."]}, "run_times": {"this_property": ["Our DFT code, r²SCAN+rVV10 single point with density of states (16 atoms, 4×4×4 k-mesh, 8×8×8 k-mesh for the density of states): 31 s on 16 vCPUs (AMD EPYC)."]}}